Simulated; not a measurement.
{"formula": "Cs2AuCl5", "space_group": "I4mm", "property": "Mössbauer parameters", "of": {"nucleus": "197Au"}, "method": {"name": "r²SCAN+rVV10", "program": "dft", "known_error": "Those of linear gold(I) were 11 to 38% too small, and those of square-planar gold(III) up to 1.9 mm/s off, most of all where the measured one is near zero."}, "notes": ["Spin–orbit coupling is left out, which can move the gradients at and beside Au. In our tests it moved some heavy elements' by next to nothing, and Bi's in Bi₂Se₃ by over half."], "caution": "The crystal's structure or ground state is in some doubt; see the notes after the results.", "structure": {"cell": {"a": 7.099, "c": 10.301}, "sites": [["Cs", "4b", 0, 0.5, 0], ["Au", "2a", 0, 0, 0.241], ["Cl", "2a", 0, 0, 0.9583], ["Cl", "8c", 0.2309, 0.2309, 0.2541]], "relaxed_in": "r²SCAN+rVV10", "starting_structure": "a calculated one from the Alexandria database"}, "values": {"sites": {"Au": {"isomer_shift_mm_per_s": null, "quadrupole_splitting_mm_per_s": -1.17, "Vzz_1e21_V_per_m2": -11.0, "asymmetry": 0, "Vzz_axis": "along c"}}}, "ground_state": {"method": "r²SCAN+rVV10", "program": "dft", "energy_above_hull_meV_per_atom": 24, "magnetic_order": "none"}, "notes_on_the_results": {"notes": ["The parameters are for atoms at rest. Velocities are for the γ ray of 77.3 keV. The splitting has the sign of eQVzz, for the ground level's tabulated quadrupole moment Q of +547 mb (Stone, IAEA, INDC(NDS)-0833, 2021).", "At Au the isomer shift comes out as −0.06 mm/s.", "By Löwdin's projections in the DFT code, Au's d orbitals hold 9.26 electrons, and dxy + dx²−y² − (dxz + dyz)/2 − dz² is −0.58, with z along the axis of Vzz. These counts move charge from anions to cations, so they compare only between sites with like neighbours, and to about 0.03 electron. A positive imbalance makes Vzz more positive, but uneven p orbitals, which aren't counted, often outweigh it.", "The isomer shift is against a source in Pt, from the density at the nucleus by a straight line that is fitted to the measured shifts of 12 sites. It misses those by nearly a fifth of their range, so the shift isn't given as a value.", "The remaining notes are on the crystal's structure and ground state.", "In our tests on compounds of Rh, Ir, Pd, Pt or Au with oxygen or a halogen, so narrow a gap in r²SCAN+rVV10 was typically 45 to 65% narrower than HSE06's, which may itself be too wide."]}, "run_times": {"this_property": ["r²SCAN+rVV10 single point with electric field gradients (8 atoms, 144 k-points): 13 s on 4 vCPUs (Intel Xeon).", "r²SCAN+rVV10 single point (8 atoms, 144 k-points): 17 s on 4 vCPUs (AMD EPYC).", "Together these used 2.0 vCPU-minutes."]}}